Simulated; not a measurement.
{"formula": "Nb3Fe8Ir", "space_group": "P3m1", "property": "electric field gradients and quadrupole couplings", "method": {"name": "r²SCAN", "program": "dft", "known_error": "These runs use the DFT code's usual PAW data, as the ground state did."}, "notes": ["The gradients are for atoms at rest. Vzz is the tensor's principal value of largest size. A coupling is the size of eQVzz/h, for the isotope's tabulated quadrupole moment Q (Stone, IAEA, INDC(NDS)-0833, 2021). A site's number counts its element's sites in the structure's order.", "Spin–orbit coupling is left out, which can move the gradients at and beside Ir. In our tests it moved some heavy elements' by next to nothing, and Bi's in Bi₂Se₃ by over half.", "The gradients are those of the magnetic state, whose order, uneven filling of the orbitals or slight distortion can give a site a gradient or an asymmetry that the structure's symmetry forbids. Where it makes a site's atoms differ, the largest is given. An NQR line leaves out the hyperfine field of that order, which would split it.", "The remaining notes are on the crystal's structure and ground state.", "r²SCAN puts the magnetic metals Cr, Fe and Co too low in energy beside many of their compounds, so one that has been made can seem unstable, most of all where that element is among its competing phases.", "r²SCAN can give a metal moments that are too large, or that the real one lacks, and can choose the wrong order."], "caution": "The crystal's structure or ground state is in some doubt; see the notes after the results.", "values": {"sites": {"Nb1": {"Vzz_1e21_V_per_m2": 0.96, "asymmetry": 0.0, "isotope": "93Nb", "quadrupole_coupling_size_MHz": 7.45, "highest_NQR_line_MHz": 1.24}, "Nb2": {"Vzz_1e21_V_per_m2": -0.36, "asymmetry": 0.0, "isotope": "93Nb", "quadrupole_coupling_size_MHz": 2.78, "highest_NQR_line_MHz": 0.463}, "Nb3": {"Vzz_1e21_V_per_m2": -0.19, "asymmetry": 0.0, "isotope": "93Nb", "quadrupole_coupling_size_MHz": 1.48, "highest_NQR_line_MHz": 0.247}, "Fe1": {"Vzz_1e21_V_per_m2": -6.22, "asymmetry": 0.0}, "Fe2": {"Vzz_1e21_V_per_m2": -5.4, "asymmetry": 0.0}, "Fe3": {"Vzz_1e21_V_per_m2": -4.69, "asymmetry": 0.37}, "Fe4": {"Vzz_1e21_V_per_m2": -3.94, "asymmetry": 0.74}, "Ir": {"Vzz_1e21_V_per_m2": -1.71, "asymmetry": 0.0, "Vzz_axis": "along c (towards a neighbouring Nb)", "isotope": "191Ir", "quadrupole_coupling_size_MHz": 33.7, "highest_NQR_line_MHz": 16.9}}}, "structure": {"cell": {"a": 4.837, "c": 7.9}, "sites": [["Nb", "1a", 0, 0, 0], ["Nb", "1a", 0, 0, 0.3917], ["Nb", "1b", "1/3", "2/3", 0.5354], ["Fe", "1c", "2/3", "1/3", 0.452], ["Fe", "1c", "2/3", "1/3", 0.9533], ["Fe", "3d", 0.497, 0.503, 0.2038], ["Fe", "3d", 0.835, 0.165, 0.7039], ["Ir", "1b", "1/3", "2/3", 0.9035]], "relaxed_in": "r²SCAN", "starting_structure": "a calculated one from the Alexandria database"}, "ground_state": {"method": "r²SCAN", "program": "dft", "energy_above_hull_meV_per_atom": 94, "magnetic_order": "ferrimagnetic"}, "notes_on_the_results": {"notes": ["By Löwdin's projections in the DFT code, Ir's d orbitals hold 7.99 electrons, and dxy + dx²−y² − (dxz + dyz)/2 − dz² is +0.01, with z along the axis of Vzz. These counts move charge from anions to cations, so they compare only between sites with like neighbours, and to about 0.03 electron. A positive imbalance makes Vzz more positive, but uneven p orbitals, which aren't counted, often outweigh it.", "The gradient at Ir is less sure than the known error says.", "At Nb1, Nb2, Nb3, Fe1, Fe2, Fe3 and Fe4, a coarser mesh of k-points may change the gradient by up to a quarter, or by 0.04 × 10²¹ V/m² where it is small.", "The remaining notes are on the crystal's structure and ground state.", "Another structure of this formula, one from OQMD in space group R3m, lies 11 meV per atom below the crystal."]}, "run_times": {"this_property": ["r²SCAN single point with electric field gradients (12 atoms, 1,352 k-points, spin-polarised): 2.4 min on 16 vCPUs (Intel Xeon).", "r²SCAN single point with electric field gradients on a coarser k-mesh as a check (12 atoms, 700 k-points, spin-polarised): 4.3 min on 4 vCPUs (Intel Xeon).", "r²SCAN single point (12 atoms, 800 k-points, spin-polarised): 59 s on 16 vCPUs (AMD EPYC).", "Together these used 72 vCPU-minutes."]}}